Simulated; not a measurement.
{"formula": "Ti3FeRh4", "space_group": "C2/m", "property": "magnetocrystalline anisotropy and orbital moments", "method": {"name": "r²SCAN with spin–orbit coupling, in the projected form, by second variation, summed by tetrahedra", "program": "dft", "known_error": "On 20 ferromagnetic metals in our tests, given their measured structures and orders, it had the measured easy direction for 16 and the anisotropy constant within a factor of two for 10, but another order can reverse its sign. r²SCAN has no unique form for spins that can tilt. On 60 random magnets with small cells, in the DFT code but with smearing, older PAW data and coarser k-meshes, the spin–orbit part in its multicollinear form, which we trust less, differed from the projected form's by a median of 21%, and had the other sign for 6. In the projected form, second variation came within 10% of self-consistent runs for 56 of the 58 of those that had both."}, "notes": ["These values belong to the calculated collinear order, which may well not be the real one, and another order would have others.", "The anisotropy field is 2K/M, the magnetic hardness is √(K/μ₀M²), and the bound on the energy product is for a coercivity as large as that field.", "An element's sites are numbered as they come in the structure.", "The remaining notes are on the crystal's structure and ground state.", "r²SCAN puts the magnetic metals Cr, Fe and Co too low in energy beside many of their compounds, so one that has been made can seem unstable, most of all where that element is among its competing phases.", "r²SCAN can give a metal moments that are too large, or that the real one lacks, and can choose the wrong order."], "caution": "The crystal's structure or ground state is in some doubt; see the notes after the results.", "structure": {"cell": {"a": 7.944, "b": 4.131, "c": 7.835, "beta": 117.18}, "sites": [["Ti", "2a", 0, 0, 0], ["Ti", "4i", 0.2175, 0, 0.7251], ["Fe", "2d", 0, 0.5, 0.5], ["Rh", "4i", 0.1359, 0, 0.3642], ["Rh", "4i", 0.3838, 0, 0.116]], "relaxed_in": "r²SCAN", "starting_structure": "a calculated one from the Alexandria database"}, "values": {"anisotropy_constant_MJ_per_m3": 0.46, "anisotropy_energy_meV_per_magnetic_atom": 0.33, "easy_axis": "[1 0 −3]", "hard_axis": "[1 0 0.70]", "direction_is_clear_of_the_k_point_error": true, "anisotropy_field_T": 3.5, "magnetic_hardness_parameter": 2.31, "bound_on_the_energy_product_kJ_per_m3": 22, "spin_magnetisation_T": 0.33, "orbital_moments_μB": {"spins along [1 0 −3]": {"Ti1": -0.005, "Ti2": -0.002, "Fe": 0.06, "Rh1": 0.013, "Rh2": 0.006}, "spins along b": {"Ti1": -0.005, "Ti2": -0.002, "Fe": 0.055, "Rh1": 0.013, "Rh2": 0.012}}}, "ground_state": {"method": "r²SCAN", "program": "dft", "energy_above_hull_meV_per_atom": 26, "magnetic_order": "ferromagnetic", "kind_of_order_is_decided_in_this_method": false}, "notes_on_the_results": {"notes": ["Spin–orbit coupling is added to the collinear state by second variation. In r²SCAN the spin moments within atomic spheres are Ti1 −0.09, Ti2 −0.13, Fe 3.08, Rh1 0.22, Rh2 0.15 μB.", "The easiest direction is [1 0 −3]. Spins along b cost 0.328 meV per magnetic atom more, and along [1 0 0.70], the hardest, 0.348. The barrier between the first two is K = 0.46 MJ/m³, to within about 0.02 from the k-points and how they are summed.", "In meV per magnetic atom, the energy along b less that along [1 0 −3] is made of +0.325 from spin–orbit coupling in second variation with smearing, +0.010 from removing the smearing and −0.007 from the dipolar fields between the atoms (without a sample's shape). Half the change in each element's spin–orbit energy is Ti −0.006, Fe +0.300, Rh +0.025. That splits what two elements cause together equally between them, and would add up to the first part if second order were exact.", "Orbital moments are means over a site's atoms, projected on orthogonalised (Löwdin) atomic orbitals, in second variation, and positive where parallel to the atom's spin.", "The dipolar part is summed over the spin density of the run without spin–orbit coupling. It leaves out each atom's field on itself, taking an atom to be all the points that lie nearest to it. With touching spheres as the atoms, it would be −0.005 meV per magnetic atom, in place of −0.007.", "In its projected form, r²SCAN sees the spin density only along the direction that is being tested, so a tilt of the spins away from that direction has no exchange field.", "The finest k-mesh has 1,800 points. The directions' energies are summed on it by tetrahedra, which have no smearing but converge more slowly with the k-mesh. The density, the spin and orbital moments and the elements' shares have a Gaussian smearing of 0.1 eV. The PAW data and the cutoff, of 561 eV, are the defaults of the DFT code.", "The anisotropy is for 0 K, and includes the dipolar energy. We haven't tested the orbital moments against measurements. The anisotropy belongs to the distorted crystal, and can be quite different in space group R-3m, with which the relaxation began.", "The remaining notes are on the crystal's structure and ground state.", "The crystal's relaxation began in space group R-3m with 8 atoms in the primitive cell, and didn't keep that symmetry.", "The magnetic order is undecided, since an order that lay near or below parallel spins in rougher runs has no final run on this structure."]}, "run_times": {"this_property": ["r²SCAN single point (16 atoms, 225 k-points, spin-polarised): 80 s on 8 vCPUs (Intel Xeon).", "NumPy and SciPy, dipolar sum over the spin density: 5 s on 8 vCPUs (Intel Xeon).", "r²SCAN single point with force-theorem magnetic anisotropy, continued from the converged state (16 atoms, 225 k-points, 1,800-point k-mesh for the non-self-consistent bands, spin-polarised): 12 min on 8 vCPUs (Intel Xeon).", "Together these used 1.8 vCPU-hours."]}}